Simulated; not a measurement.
{"formula": "V7Sn", "space_group": "I4/mmm", "property": "Mössbauer parameters", "of": {"nucleus": "119Sn"}, "method": {"name": "r²SCAN", "program": "dft", "known_error": "In our tests its isomer shifts missed 27 measured ones by 0.12 mm/s on average, and its splittings were typically a quarter off, and too large for tin(II)."}, "notes": ["The parameters are for atoms at rest. Velocities are for the γ ray of 23.87 keV. The splitting has the sign of eQVzz, for the excited level's tabulated quadrupole moment Q of −132 mb (Stone, IAEA, INDC(NDS)-0833, 2021).", "The hyperfine field rests on the calculated magnetic order, leaves out its orbital and dipolar parts, and isn't given as a value. At Sb in Pd₂MnSb it was 15% too large (Phys. Rev. C 13, OSTI 7362589).", "The isomer shift is against CaSnO₃ or SnO₂, from the density at the nucleus by a straight line that is fitted to the measured shifts of 27 sites. How well it ranks similar crystals hasn't been tested.", "Spin–orbit coupling is left out, which can move the gradients at and beside Sn. In our tests it moved some heavy elements' by next to nothing, and Bi's in Bi₂Se₃ by over half.", "The gradients are those of the magnetic state, whose order, uneven filling of the orbitals or slight distortion can give a site a gradient or an asymmetry that the structure's symmetry forbids.", "The remaining notes are on the crystal's structure and ground state.", "r²SCAN can give a metal moments that are too large, or that the real one lacks, and can choose the wrong order."], "caution": "The crystal's structure or ground state is in some doubt; see the notes after the results.", "values": {"sites": {"Sn": {"isomer_shift_mm_per_s": 1.4, "quadrupole_splitting_mm_per_s": -0.27, "Vzz_1e21_V_per_m2": 3.28, "asymmetry": 0.14, "Vzz_axis": "along c", "contact_hyperfine_field_T": null}}}, "structure": {"cell": {"a": 4.309, "c": 12.468}, "sites": [["V", "2a", 0, 0, 0], ["V", "4e", 0, 0, 0.248], ["V", "8g", 0, 0.5, 0.1378], ["Sn", "2b", 0, 0, 0.5]], "relaxed_in": "r²SCAN", "starting_structure": "a calculated one from the Alexandria database"}, "ground_state": {"method": "r²SCAN", "program": "dft", "energy_above_hull_meV_per_atom": 10, "magnetic_order": "ferrimagnetic", "kind_of_order_is_decided_in_this_method": false}, "notes_on_the_results": {"notes": ["At Sn the calculation gives a contact hyperfine field of zero.", "By Löwdin's projections, Sn's valence shell holds 1.36 s and 3.46 p electrons, of which the p orbital along the axis of Vzz holds 1.10 electrons, and the two across it 1.18 each on average. These counts move charge from anions to cations, so they compare only between sites with like neighbours, and to about 0.03 electron. In our tests an imbalance of under 0.2 electron followed the gradient poorly. In a few test crystals an s electron was worth about +3.6 mm/s of shift, and a p electron −0.4.", "The remaining notes are on the crystal's structure and ground state.", "The magnetic order is undecided, since most of the net moment is that of V spins, alone or in chains or layers, on which the other spins' couplings largely cancel, and no order was obtained that differs only in that these alternate.", "In its magnetic order, a distortion strains the crystal by up to 0.4%, which is averaged out in the structure that is given."]}, "run_times": {"this_property": ["r²SCAN single point with electric field gradients, 2 runs (8 atoms, spin-polarised): 68 s (1,728 k-points) and 2.3 min (3,840 k-points) on 16 vCPUs (AMD EPYC).", "r²SCAN single point (8 atoms, 768 k-points, spin-polarised): 58 s on 16 vCPUs (AMD EPYC).", "Together these used 71 vCPU-minutes."]}}